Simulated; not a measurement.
{"formula": "BaIr2Sn2", "space_group": "I4/mmm", "property": "band gap", "method": {"name": "HSE06, without phonons or spin–orbit coupling", "program": "dft", "known_error": "In our tests HSE06 closed several narrow gaps, of up to 0.3 eV, and an optical one of 0.75 eV. A zero can also be false where the real crystal has a lower symmetry."}, "caution": "The crystal's structure or ground state is in some doubt; see the notes after the results.", "structure": {"cell": {"a": 4.471, "c": 12.03}, "sites": [["Ba", "2a", 0, 0, 0], ["Ir", "4d", 0, 0.5, 0.25], ["Sn", "4e", 0, 0, 0.3636]], "relaxed_in": "r²SCAN", "starting_structure": "a calculated one from the Alexandria database"}, "values": {"band_gap_eV": 0.0, "band_gap_with_spin_orbit_eV": null}, "ground_state": {"method": "r²SCAN", "program": "dft", "energy_above_hull_meV_per_atom": 27, "band_gap_eV": 0.0, "band_gap_with_spin_orbit_eV": 0.0, "magnetic_order": "none"}, "notes_on_the_results": {"notes": ["HSE06 with spin–orbit coupling wasn't run, since so plain a metal would have no gap with it either.", "The remaining notes are on the crystal's structure and ground state.", "Another structure of this formula, one from OQMD in space group P4/nmm, lies 13 meV per atom below the crystal."]}, "run_times": {"this_property": ["HSE06 single point with band energies (5 atoms, 147 k-points, bands at 7 k-points): 13 s on 16 vCPUs (AMD EPYC)."]}}